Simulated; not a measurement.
{"formula": "K2MgTe2", "space_group": "Ibam", "property": "spin–orbit splittings at the band edges", "method": {"name": "r²SCAN with spin–orbit coupling", "program": "dft", "known_error": "In our tests on 11 semiconductors with no atom heavier than tellurium, r²SCAN's split-off energies were typically 5% under the measured ones (in Carrier and Wei, arXiv:cond-mat/0403409), while its gaps are usually too narrow, and its spin splittings have had only one test against measurement (Sakano et al., arXiv:1205.3005)."}, "notes": ["The bands, and so the gap, were made self-consistent with spin–orbit coupling, with no atom moved.", "The crystal has an inversion, which with time reversal keeps every level twofold, so no band's spins are split.", "The remaining notes are on the crystal's structure and ground state.", "The gap in r²SCAN+rVV10 is typically 20 to 30% too narrow, by our tests."], "values": {"r²SCAN_gap_without_the_coupling_eV": 3.04, "r²SCAN_gap_with_the_coupling_eV": 2.99, "valence_top_at": "Γ", "conduction_bottom_at": "Γ", "valence_spin_splitting_meV": 0, "valence_spin_splitting_coefficient_α_eV_Å": 0, "conduction_spin_splitting_meV": 0, "conduction_spin_splitting_coefficient_α_eV_Å": 0}, "structure": {"cell": {"a": 7.507, "b": 14.108, "c": 6.974}, "sites": [["K", "8j", 0.1703, 0.3563, 0], ["Mg", "4a", 0, 0, 0.25], ["Te", "8j", 0.2052, 0.1099, 0]], "relaxed_in": "r²SCAN+rVV10", "starting_structure": "a calculated one, made by putting other elements into a structure from the Materials Project or the Crystallography Open Database and relaxing it with the learned potential PET-OMat"}, "ground_state": {"method": "r²SCAN+rVV10", "program": "dft", "energy_above_hull_meV_per_atom": 0, "magnetic_order": "none"}, "notes_on_the_results": {"notes": ["Without the coupling, neither edge is a threefold level that lies clear of the other bands, so no split-off energy is given."]}, "run_times": {"this_property": ["r²SCAN single point (10 atoms, 32 k-points): 4 s on 4 vCPUs (Intel Xeon 6975P-C).", "r²SCAN single point (10 atoms, 120 k-points): 8 s on 16 vCPUs (Intel Xeon).", "r²SCAN single point with band energies (10 atoms, 32 k-points, bands at 61 k-points): 13 s on 4 vCPUs (AMD EPYC 9R45).", "r²SCAN single point with band energies (10 atoms, 32 k-points, bands at 17 k-points): 6 s on 16 vCPUs (AMD EPYC).", "r²SCAN+SOC single point with band energies (10 atoms, 32 k-points, with a search for the band edges over many further k-points): 15 s on 16 vCPUs (Intel Xeon).", "Together these used 8.9 vCPU-minutes."]}}